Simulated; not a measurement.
{"material": "amorphous SiO₂/largely crystalline HfO₂ with an oxide layer of 75% Ge and 25% Ce", "family": "dipole layers between amorphous silica and largely crystalline hafnia", "design": {"dopant": "Ge", "codopant": "Ce", "share": 25}, "added_cations_1e14_per_cm2": {"Ce": 1.81, "Ge": 5.44}, "method": "Learned potentials made this structure. NEP89 quenched the two films, and PET-MAD relaxed them, and then, with every mass set to 25 u, melted the middle of the stack at 5000 K, held it at 3200 K for 4.5 ps, cooled it to 1400 K in 9 ps and then to 100 K, and relaxed it. r²SCAN at 500 eV (PAW, Γ point, dipole correction) then relaxed it for up to 12 steps, towards 0.12 eV/Å. Atoms tagged 0 stayed where the potentials put them, and those tagged 2 moved as one body. The undoped stacks' and crystalline oxides' values were calculated beforehand in the DFT code, with the same PAW files. A threshold shift is the vacuum step of a blank, which is the same stack with a layer of HfO₂, less this stack's.", "check_against_measurements": "This method missed its check: for six elements, differences between mean shifts were 0.32 V off, where 0.25 was allowed and predicting no change gives 0.44. That supports a large change's direction, and not its size. The other quantities are unchecked. No measured shift was compared for Ce. No measured shift was compared for Ge.", "limits": "There is no silicon channel, gate metal or fixed charge, and the layer was put at the interface by hand. The potentials have no explicit long-range electrostatics. PET-MAD's energies favour large dipoles more than r²SCAN's do, so it probably exaggerates differences between layers. The slab's free faces can set its gap. The melt's height is fixed by an assumed volume for each oxide, which the added thickness mostly repeats.", "note": "This is one small glass. Its step scatters from glass to glass by 0.6 to 1.2 V, depending on the layer, so only the mean of many is a prediction. A state's shares are as the DFT code divides it among the atoms, and another division would give other shares.", "zero_of_the_shifts": "The blank only adds HfO₂ to HfO₂, which should shift nothing, yet its vacuum step lies 0.26 ± 0.05 V from that of the stack with no layer, for an unknown cause. So the zero of these shifts is unsure by about that much, and those from the blank were mostly more negative than the measured ones.", "threshold_shift_of_all_cells_V": {"mean": -0.281, "standard_error": 0.07, "cells": 121, "mean_from_the_stack_with_no_layer": -0.006}, "r2SCAN": {"vacuum_step_hafnia_less_silica_eV": 0.082, "slab_gap_eV": 1.023, "highest_filled_state_shares": {"Si": 0.0, "O": 0.95, "Hf": 0.03, "Ge": 0.02, "Ce": 0.0}, "lowest_empty_state_shares": {"Si": 0.0, "O": 0.04, "Hf": 0.0, "Ge": 0.0, "Ce": 0.96}, "threshold_shift_V": -1.043, "largest_force_left_eV_per_angstrom": 0.113, "dopants": {"Ce": {"effective_coordination_number": 4.87, "oxygen_bond_angstrom": 2.232, "share_of_its_oxygens_on_Si": 0.5, "share_of_its_oxygens_on_Hf": 0.3}, "Ge": {"effective_coordination_number": 4.29, "oxygen_bond_angstrom": 1.781, "share_of_its_oxygens_on_Si": 0.3, "share_of_its_oxygens_on_Hf": 0.61}}, "Si_O_Si_bridges": 41, "oxygens_on_one_Si": 13, "O_O_bonds": 0}, "structure_from_the_learned_potentials": {"cell_angstrom": [10.5, 10.5, 29.0], "elements": "Si O Si O O Si Si O Si O O O O Si O Si O O O O Si O Si O O Si Si Si O O O O Si O O Si O O O Si O O O Si O Si O O O O O O O Si Si O O O O O O O Si Si Si O Si O O Si O O Hf Hf Hf Hf Hf O O O Hf Hf O Hf Hf O O O O O O Hf O O O O O O Hf Hf O Hf O O O O O O Hf O O O Hf O Hf O Hf Hf O O O O O Hf O Hf O O O O O Hf Hf O Hf Hf O O O O O O O O Ge O O O Ce O O Ge O O O Ge O O O O Ce Ge O Ge O O Ge O", "tags": "111100101001000000000101111000010101001010100010101100110001111111110011222122222111221121121212111112121112121222121121221212121221122121112122111111111111111111111111", "positions_angstrom": [[7.029, 4.775, 8.891], [5.204, 7.241, 15.566], [8.295, 3.895, 11.437], [9.274, 2.601, 11.444], [0.617, 8.298, 5.612], [5.634, 7.336, 8.292], [3.898, 4.078, 15.576], [6.863, 6.361, 8.742], [1.38, 0.126, 12.662], [8.092, 10.269, 7.688], [0.619, 5.64, 5.747], [5.055, 7.896, 9.698], [3.835, 1.949, 5.121], [0.667, 4.243, 6.578], [4.625, 6.351, 7.466], [8.202, 0.136, 6.094], [4.425, 3.103, 7.363], [7.179, 9.641, 5.282], [0.771, 4.534, 8.176], [8.822, 2.155, 8.322], [4.677, 1.736, 8.201], [5.673, 4.22, 9.612], [8.435, 2.931, 6.955], [2.407, 9.973, 9.675], [5.692, 6.08, 11.566], [2.587, 5.165, 11.535], [2.48, 0.994, 10.22], [1.352, 7.004, 6.208], [7.817, 1.752, 5.971], [5.42, 7.312, 5.12], [9.778, 3.491, 6.255], [10.308, 9.04, 10.136], [3.579, 0.453, 5.764], [3.55, 9.456, 18.664], [2.006, 3.444, 6.145], [5.651, 7.685, 11.225], [9.753, 10.49, 5.613], [1.272, 7.04, 7.841], [2.976, 6.402, 12.482], [5.799, 8.831, 5.686], [4.667, 8.477, 12.267], [2.869, 7.014, 5.659], [2.339, 1.17, 11.8], [7.788, 0.97, 8.736], [6.238, 1.427, 8.525], [0.658, 9.84, 6.109], [8.224, 4.467, 9.931], [2.009, 0.063, 5.555], [10.188, 6.344, 9.905], [0.725, 9.852, 7.718], [8.373, 0.564, 10.206], [0.084, 4.893, 14.536], [3.978, 0.544, 7.342], [3.627, 3.347, 5.967], [0.106, 5.249, 13.005], [0.613, 1.067, 9.836], [5.976, 8.555, 7.279], [4.214, 4.76, 5.368], [7.401, 4.099, 7.478], [1.271, 4.436, 12.176], [3.745, 3.514, 17.078], [3.688, 1.805, 9.553], [5.454, 4.52, 11.214], [0.962, 5.926, 9.033], [9.723, 1.155, 10.921], [3.904, 4.168, 11.545], [0.821, 9.855, 9.283], [0.275, 6.828, 12.704], [4.566, 9.791, 5.204], [4.319, 6.324, 5.864], [9.083, 4.966, 12.36], [2.25, 5.656, 10.017], [6.941, 4.397, 22.348], [9.529, 2.644, 23.447], [4.278, 9.646, 23.439], [2.538, 0.744, 18.454], [9.531, 9.643, 23.444], [8.382, 0.897, 23.872], [5.532, 6.145, 21.864], [2.81, 6.146, 22.059], [1.695, 4.397, 22.351], [5.347, 6.035, 19.557], [6.67, 2.601, 18.251], [0.095, 2.616, 19.733], [9.528, 6.142, 23.446], [5.572, 4.4, 23.823], [1.387, 4.339, 20.217], [9.197, 2.486, 18.174], [0.322, 7.899, 23.813], [6.532, 9.732, 18.291], [4.176, 7.655, 20.061], [1.695, 7.897, 22.343], [9.462, 7.917, 20.007], [8.38, 4.397, 23.875], [2.508, 8.05, 17.031], [0.321, 4.392, 23.82], [4.236, 1.12, 19.518], [1.416, 0.79, 20.207], [2.466, 4.507, 18.354], [5.234, 9.616, 19.755], [1.612, 0.451, 14.211], [6.944, 7.892, 22.344], [0.617, 4.619, 17.383], [2.808, 2.649, 22.063], [6.655, 0.91, 20.272], [4.14, 4.325, 19.681], [9.383, 4.285, 19.977], [0.283, 2.639, 21.865], [5.39, 2.72, 19.772], [8.062, 6.143, 22.053], [6.656, 7.795, 20.079], [5.529, 2.655, 21.863], [6.945, 0.897, 22.345], [2.808, 9.647, 22.051], [10.495, 9.668, 19.736], [5.571, 0.898, 23.812], [7.928, 0.888, 18.674], [7.98, 7.965, 18.494], [8.382, 7.89, 23.872], [9.368, 0.901, 20.112], [8.057, 2.648, 22.058], [3.131, 7.9, 23.87], [9.007, 9.695, 18.253], [4.278, 2.648, 23.449], [1.548, 8.267, 20.18], [1.692, 0.896, 22.345], [3.932, 6.31, 17.94], [3.131, 0.895, 23.87], [1.639, 6.362, 18.75], [0.28, 9.648, 21.859], [5.572, 7.897, 23.816], [1.209, 9.29, 15.946], [8.044, 4.284, 18.414], [3.131, 4.4, 23.88], [4.28, 6.147, 23.449], [10.437, 6.071, 19.773], [5.531, 9.642, 21.856], [8.507, 4.37, 16.293], [6.564, 5.828, 17.899], [6.706, 4.44, 20.165], [0.287, 6.142, 21.866], [1.682, 2.562, 18.428], [0.322, 0.892, 23.819], [8.054, 9.644, 22.062], [2.781, 7.777, 18.887], [1.861, 9.126, 12.341], [2.824, 8.205, 14.691], [10.328, 0.35, 12.19], [9.234, 7.552, 11.464], [7.187, 8.175, 11.269], [8.355, 7.257, 13.952], [1.954, 1.878, 15.278], [2.96, 5.444, 15.527], [3.118, 2.978, 14.599], [0.334, 2.432, 15.593], [3.108, 8.046, 12.977], [0.19, 7.555, 15.988], [8.985, 6.161, 18.373], [5.403, 4.427, 15.106], [7.894, 7.834, 16.434], [6.866, 5.992, 15.506], [3.57, 6.987, 16.11], [2.593, 0.714, 16.406], [9.201, 8.119, 15.234], [1.002, 9.924, 17.926], [9.892, 9.722, 15.04], [10.24, 4.06, 16.03], [6.728, 3.707, 11.919]]}, "structure_after_r2SCAN": {"cell_angstrom": [10.5, 10.5, 29.0], "elements": "Si O Si O O Si Si O Si O O O O Si O Si O O O O Si O Si O O Si Si Si O O O O Si O O Si O O O Si O O O Si O Si O O O O O O O Si Si O O O O O O O Si Si Si O Si O O Si O O Hf Hf Hf Hf Hf O O O Hf Hf O Hf Hf O O O O O O Hf O O O O O O Hf Hf O Hf O O O O O O Hf O O O Hf O Hf O Hf Hf O O O O O Hf O Hf O O O O O Hf Hf O Hf Hf O O O O O O O O Ge O O O Ce O O Ge O O O Ge O O O O Ce Ge O Ge O O Ge O", "tags": "111100101001000000000101111000010101001010100010101100110001111111110011222122222111221121121212111112121112121222121121221212121221122121112122111111111111111111111111", "positions_angstrom": [[7.078, 4.784, 8.902], [5.529, 7.281, 15.549], [8.398, 3.931, 11.428], [9.352, 2.623, 11.402], [0.617, 8.298, 5.612], [5.634, 7.336, 8.292], [4.186, 4.123, 15.457], [6.863, 6.361, 8.742], [1.47, 0.167, 12.688], [8.092, 10.269, 7.688], [0.619, 5.64, 5.747], [5.072, 7.904, 9.692], [3.835, 1.949, 5.121], [0.667, 4.243, 6.578], [4.625, 6.351, 7.466], [8.202, 0.136, 6.094], [4.425, 3.103, 7.363], [7.179, 9.641, 5.282], [0.771, 4.534, 8.176], [8.822, 2.155, 8.322], [4.677, 1.736, 8.201], [5.747, 4.205, 9.634], [8.435, 2.931, 6.955], [2.43, 9.977, 9.662], [5.833, 6.12, 11.538], [2.694, 5.204, 11.49], [2.488, 1.001, 10.208], [1.352, 7.004, 6.208], [7.817, 1.752, 5.971], [5.42, 7.312, 5.12], [9.778, 3.491, 6.255], [10.319, 9.089, 10.159], [3.579, 0.453, 5.764], [3.941, 9.443, 18.623], [2.006, 3.444, 6.145], [5.746, 7.726, 11.195], [9.753, 10.49, 5.613], [1.272, 7.04, 7.841], [3.086, 6.482, 12.368], [5.799, 8.831, 5.686], [4.782, 8.53, 12.235], [2.869, 7.014, 5.659], [2.394, 1.202, 11.778], [7.788, 0.97, 8.736], [6.238, 1.427, 8.525], [0.658, 9.84, 6.109], [8.299, 4.515, 9.923], [2.009, 0.063, 5.555], [10.273, 6.361, 9.941], [0.725, 9.852, 7.718], [8.406, 0.583, 10.205], [0.261, 4.913, 14.508], [3.978, 0.544, 7.342], [3.627, 3.347, 5.967], [0.251, 5.257, 12.978], [0.654, 1.087, 9.817], [5.976, 8.555, 7.279], [4.214, 4.76, 5.368], [7.401, 4.099, 7.478], [1.395, 4.448, 12.128], [4.028, 3.551, 16.951], [3.683, 1.821, 9.532], [5.563, 4.555, 11.233], [1.007, 5.919, 9.038], [9.771, 1.156, 10.922], [4.014, 4.22, 11.554], [0.841, 9.857, 9.284], [0.428, 6.831, 12.669], [4.566, 9.791, 5.204], [4.319, 6.324, 5.864], [9.212, 4.98, 12.357], [2.341, 5.636, 9.954], [7.326, 4.383, 22.338], [9.913, 2.63, 23.436], [4.663, 9.632, 23.429], [2.916, 0.733, 18.427], [9.915, 9.629, 23.434], [8.766, 0.883, 23.862], [5.917, 6.131, 21.853], [3.195, 6.132, 22.049], [2.079, 4.383, 22.34], [5.707, 6.029, 19.552], [7.05, 2.593, 18.252], [0.484, 2.6, 19.732], [9.912, 6.128, 23.436], [5.957, 4.385, 23.812], [1.764, 4.32, 20.2], [9.59, 2.495, 18.17], [0.706, 7.885, 23.802], [6.916, 9.707, 18.288], [4.54, 7.634, 20.046], [2.079, 7.883, 22.332], [9.834, 7.912, 19.997], [8.765, 4.383, 23.864], [2.809, 8.047, 17.003], [0.706, 4.378, 23.81], [4.619, 1.114, 19.474], [1.804, 0.778, 20.182], [2.825, 4.494, 18.331], [5.613, 9.604, 19.739], [1.852, 0.502, 14.2], [7.328, 7.878, 22.334], [1.002, 4.65, 17.316], [3.192, 2.635, 22.052], [7.033, 0.889, 20.252], [4.532, 4.302, 19.602], [9.77, 4.273, 19.981], [0.668, 2.625, 21.854], [5.776, 2.699, 19.774], [8.447, 6.129, 22.042], [7.031, 7.774, 20.062], [5.913, 2.641, 21.853], [7.329, 0.883, 22.334], [3.192, 9.633, 22.041], [10.874, 9.66, 19.728], [5.955, 0.884, 23.801], [8.316, 0.879, 18.66], [8.366, 7.964, 18.499], [8.766, 7.875, 23.862], [9.741, 0.888, 20.097], [8.442, 2.634, 22.048], [3.516, 7.886, 23.859], [9.393, 9.682, 18.229], [4.663, 2.634, 23.439], [1.927, 8.272, 20.151], [2.077, 0.882, 22.335], [4.295, 6.325, 17.878], [3.516, 0.881, 23.86], [2.027, 6.339, 18.773], [0.665, 9.634, 21.848], [5.957, 7.883, 23.805], [1.532, 9.313, 15.934], [8.424, 4.267, 18.445], [3.515, 4.386, 23.869], [4.664, 6.133, 23.438], [10.813, 6.061, 19.776], [5.915, 9.628, 21.846], [8.825, 4.347, 16.313], [6.918, 5.824, 17.877], [7.081, 4.439, 20.15], [0.672, 6.128, 21.855], [2.058, 2.554, 18.409], [0.706, 0.878, 23.808], [8.439, 9.63, 22.052], [3.151, 7.776, 18.86], [1.938, 9.164, 12.349], [3.091, 8.27, 14.658], [10.414, 0.403, 12.208], [9.308, 7.571, 11.538], [7.266, 8.248, 11.201], [8.609, 7.397, 13.874], [2.288, 1.912, 15.258], [3.294, 5.512, 15.378], [3.403, 3.011, 14.495], [0.662, 2.459, 15.559], [3.226, 8.101, 12.942], [0.499, 7.571, 15.919], [9.352, 6.144, 18.377], [5.708, 4.456, 15.015], [8.253, 7.819, 16.418], [7.161, 5.979, 15.577], [3.898, 7.002, 16.096], [2.944, 0.739, 16.363], [9.51, 8.161, 15.195], [1.371, 9.931, 17.908], [10.209, 9.757, 15.002], [10.555, 4.064, 16.027], [6.84, 3.749, 11.93]]}, "run_times": ["melt and quench of 2 cells with the learned potential PET-MAD, 64 runs (168 atoms): 2,099 to 6,248 s each on 4 vCPUs (AMD EPYC, Intel Xeon).", "r²SCAN relaxation, 127 runs (168 atoms): 336 to 10,335 s each on 16 vCPUs (AMD EPYC, Intel Xeon).", "HSE06 single point, 4 runs (168 atoms): 605 to 1,280 s each on 16 vCPUs (AMD EPYC, Intel Xeon)."]}